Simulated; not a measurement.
{"formula": "Cu2AlSe3", "space_group": "Cc", "property": "electric field gradients and quadrupole couplings", "method": {"name": "r²SCAN", "program": "dft", "known_error": "In our tests on 74 crystals, 83 quadrupole couplings of various elements lay typically 10% from the measured ones, and within 25% four times in five, though small ones can be far off."}, "notes": ["The gradients are for atoms at rest. Vzz is the tensor's principal value of largest size. A coupling is the size of eQVzz/h, for the isotope's tabulated quadrupole moment Q (Stone, IAEA, INDC(NDS)-0833, 2021). A site's number counts its element's sites in the structure's order."], "caution": "Some of these results are doubtful; see the notes after them.", "values": {"sites": {"Cu1": {"Vzz_1e21_V_per_m2": -1.36, "asymmetry": 0.53, "Vzz_axis": "along a", "isotope": "63Cu", "quadrupole_coupling_size_MHz": 7.24, "highest_NQR_line_MHz": 3.78}, "Cu2": {"Vzz_1e21_V_per_m2": 1.12, "asymmetry": 0.64, "Vzz_axis": "at 14° to its shortest bond (to Se)", "isotope": "63Cu", "quadrupole_coupling_size_MHz": 5.98, "highest_NQR_line_MHz": 3.18}, "Al": {"Vzz_1e21_V_per_m2": -0.81, "asymmetry": 0.84, "isotope": "27Al", "quadrupole_coupling_size_MHz": 2.88, "highest_NQR_line_MHz": 0.781}, "Se1": {"Vzz_1e21_V_per_m2": -8.19, "asymmetry": 0.79}, "Se2": {"Vzz_1e21_V_per_m2": 4.64, "asymmetry": 0.61}, "Se3": {"Vzz_1e21_V_per_m2": -4.64, "asymmetry": 0.94}}}, "structure": {"cell": {"a": 6.813, "b": 11.774, "c": 6.74, "beta": 109.64}, "sites": [["Cu", "4a", 0, 0.083, 0], ["Cu", "4a", 0.013, 0.2496, 0.5025], ["Al", "4a", 0.0167, 0.4145, 0.0111], ["Se", "4a", 0.382, 0.0828, 0.1287], ["Se", "4a", 0.3845, 0.2512, 0.6281], ["Se", "4a", 0.3881, 0.4155, 0.1272]], "relaxed_in": "r²SCAN", "starting_structure": "a calculated one from the Open Quantum Materials Database"}, "ground_state": {"method": "r²SCAN", "program": "dft", "energy_above_hull_meV_per_atom": 0, "magnetic_order": "none"}, "notes_on_the_results": {"notes": ["At Cu1, a coarser mesh of k-points changes the gradient by 6%.", "At Cu2, a coarser mesh of k-points changes the gradient by 6%.", "By Löwdin's projections, Cu1's d orbitals hold 9.72 electrons, and dxy + dx²−y² − (dxz + dyz)/2 − dz² is −0.07, with z along the axis of Vzz; Cu2's d orbitals hold 9.72 electrons, and dxy + dx²−y² − (dxz + dyz)/2 − dz² is +0.03, with z along the axis of Vzz. These counts move charge from anions to cations, so they compare only between sites with like neighbours, and to about 0.03 electron. A positive imbalance makes Vzz more positive, but uneven p orbitals, which aren't counted, often outweigh it.", "At Al, Se1, Se2 and Se3, a coarser mesh of k-points may change the gradient by up to a quarter, or by 0.04 × 10²¹ V/m² where it is small.", "Where the asymmetry is near 1, Vzz's sign and axis say little."]}, "run_times": {"this_property": ["r²SCAN single point with electric field gradients, 2 runs (12 atoms): 26 s (360 k-points) and 51 s (720 k-points) on 16 vCPUs (AMD EPYC).", "r²SCAN single point (12 atoms, 360 k-points): 45 s on 16 vCPUs (AMD EPYC).", "Together these used 33 vCPU-minutes."]}}